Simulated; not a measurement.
{"formula": "La3Ga2AlO9", "space_group": "P-3m1", "property": "elastic stiffness", "method": {"name": "r²SCAN, from the stresses under strains of about 1% with the atoms relaxed, at 0 K", "program": "dft", "known_error": "In our tests of r²SCAN on semiconductors and insulators without moments, the bulk modulus was typically 6% from the measured one (167 crystals), and the shear modulus 4%, mostly too high (57)."}, "notes": ["The constants are the independent ones, in Voigt's notation, with x along a and y in the plane of a and b.", "The first three moduli are a polycrystal's, as Hill's means of Reuss's and Voigt's bounds, and they give the sound speeds and the Debye temperature. The hydrostatic bulk modulus is a single crystal's, in the limit of zero pressure. The minimum conductivity is Cahill's estimate of what vibrations alone would carry in the same solid fully disordered, at high temperature, and isn't the crystal's.", "An elastically stable crystal can still have unstable vibrations.", "The remaining notes are on the crystal's structure and ground state.", "The gap in r²SCAN is typically 20 to 30% too narrow, by our tests."], "structure": {"cell": {"a": 5.44, "c": 6.664}, "sites": [["La", "1a", 0, 0, 0], ["La", "2d", "1/3", "2/3", 0.3326], ["Ga", "2d", "1/3", "2/3", 0.8289], ["Al", "1b", 0, 0, 0.5], ["O", "3e", 0.5, 0, 0], ["O", "6i", 0.1635, 0.8365, 0.6626]], "relaxed_in": "r²SCAN", "starting_structure": "a calculated one from the Alexandria database"}, "values": {"bulk_modulus_GPa": 204, "shear_modulus_GPa": 123, "young_modulus_GPa": 308, "poisson_ratio": 0.25, "elastically_stable": true, "elastic_constants_GPa": {"C11": 376, "C12": 123, "C13": 113, "C33": 384, "C44": 116, "C14": 12.4}, "density_g_per_cm3": 7.07, "hydrostatic_bulk_modulus_GPa": 204, "bulk_modulus_bounds_GPa": [204, 204], "shear_modulus_bounds_GPa": [123, 124], "universal_anisotropy_index": 0.06, "bulk_over_shear_modulus": 1.65, "young_moduli_along_x_y_z_GPa": [317, 317, 333], "linear_compressibilities_along_x_y_z_per_TPa": [1.63, 1.63, 1.65], "longitudinal_sound_speed_km_per_s": 7.21, "transverse_sound_speed_km_per_s": 4.18, "mean_sound_speed_km_per_s": 4.63, "debye_temperature_K": 613, "minimum_lattice_thermal_conductivity_W_per_m_K": 1.7}, "ground_state": {"method": "r²SCAN", "program": "dft", "energy_above_hull_meV_per_atom": 27, "magnetic_order": "none"}, "run_times": {"this_property": ["r²SCAN relaxation in a fixed cell for the elastic constants, 5 runs (15 atoms, 135 k-points): from 6 s (1 step) to 16 s (6 steps) on 16 vCPUs (AMD EPYC), summing to 61 s."]}}